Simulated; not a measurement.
{"step": "Mo(C2H5)Br3* → Mo(C2H4)Br3* + H*", "face": "Mo(110)", "about": "Part of a network of reactions for the thermal atomic layer deposition of Mo on itself. The slab was cut from the crystal at rev-vdW-DF2's lattice (a = 3.149 Å), and is 6.7 Å thick, with its lowest 50% of atoms held. In rev-vdW-DF2's tests of this slab with Cl, CO and an adatom, a finer k-mesh than the energies' moved an energy of adsorption by up to 0.03 eV (1.5%), a wider cell (where the site was the same) by 0.02 eV (0.8%), and more held layers by 0.02 eV (0.9%), where the percentages are of those energies' mean size. ", "method": "Plane-wave PAW DFT in our DFT code. rev-vdW-DF2 made the structures and vibrations, from starts that learned potentials proposed, and r²SCAN+rVV10, optB88-vdW and RPBE are single points on those structures. optB88-vdW is close kin to rev-vdW-DF2, so their agreement shows little, and RPBE has no dispersion, so it binds large fragments too weakly. A star marks what is adsorbed. Each fragment is alone in its cell on a clean face, where a film that grows is crowded and rough. Energies are electronic, with no zero-point energy unless they say so. The slab is Mo64, with its lowest 32 atoms held, in a cell of 1.12 nm² by 25 Å, with a dipole correction. Its k-mesh is 2×2 shifted for structures and 3×3 for energies, which are extrapolated from a Gaussian smearing of 0.2 eV. Each energy had a search for lower electronic states. rev-vdW-DF2's also tested for a magnet, and the other methods have spin only where it found one. Wavenumbers are with the slab held still, so by the reduced mass the stretch of a bond to one of its atoms is too low, by up to about half where that atom is much the lighter. Reactants and products are each at their lowest found, and apart, from runs that aren't among those timed here. Atoms count as bonded within 1.22 times the sum of their covalent radii plus 0.1 Å, and hollows of different stacking aren't told apart.", "search": "The learned potential PET-MAD began 18 scans and 40 guesses with the bonds half made, and refined the lowest, which it also tried at 24 other places. Another learned potential climbed from 32 copies of the lowest tops. DFT tried 2 of the lowest paths, and a lower one may exist. Moves between sites and conformers are taken to be faster than the step. One calculator jumped between all these structures, which is the likely cause of any warning on its trajectory's energy.", "known_errors": ["Against 15 barriers of small molecules on Ru, Rh, Ir and NiAl, derived from measurements (three are those of functionals that match molecular beams, one of them RPBE), the mean absolute error was 0.41 eV (46% of the mean size) in rev-vdW-DF2, 0.50 (55%) in r²SCAN+rVV10, 0.35 (39%) in optB88-vdW and 0.16 (18%) in RPBE. On average rev-vdW-DF2 put the 7 from the gas 0.56 eV (77%) too low, the 5 splittings on the surface 0.29 eV (31%) too low and the 3 recombinations 0.28 eV (22%) too high. In rev-vdW-DF2, 29 differences between them of over 0.2 eV (0.87 on average) were 58% off, and 86% had the right sign. So rev-vdW-DF2 missed our pass mark (0.2 eV and 25%, with differences under 50% off and 85% right in sign). RPBE met it. Trends between faces are barely tested. No measured case had a halogen, a precursor or a large ligand, or was on Mo or a silicide.", "In all 26 whole reactions that were checked against tabulated enthalpies (of metal halides, carbonyls and RuO₄), all four methods put the way from the gaseous precursor to the film too far uphill, by a mean 1.6 to 1.9 eV a molecule (47% to 57% of the mean size). Their spread doesn't show this error, and how it's shared among the steps is unknown.", "A random 162 steps were searched again on PET-MAD alone, about three times as hard and from another seed. In rev-vdW-DF2 its top was over 0.1 eV lower (about 14% of a typical barrier) in 24, and that much higher in 11. Only 10 of the lower ones were converged saddles that lead to the products, and those were at most 0.5 eV lower.", "As a test of the program alone, VASP made r²SCAN+rVV10 single points on the same structures for 1099 steps of smaller fragments without spin. Its barriers differed from our DFT code's by a mean 0.004 eV (0.6% of their mean size), and by at most 0.03."], "outcome": "The top is a saddle that was converged on DFT's forces, with a negative curvature along its mode. DFT relaxations from its two sides gave the structures before and after it. Those could stop at 0.05 eV/Å, so either may be a shelf and no true minimum.", "top_above_the_reactants_eV": {"rev-vdW-DF2": 0.6, "r²SCAN+rVV10": 0.65, "optB88-vdW": 0.68, "RPBE": 0.83, "range": "0.23 eV, 33% of their mean size (0.08 eV without RPBE)"}, "reaction_energy_eV": {"rev-vdW-DF2": -0.81, "r²SCAN+rVV10": -0.86, "optB88-vdW": -0.68, "RPBE": -0.5, "range": "0.36 eV, 51% of their mean size (0.18 eV without RPBE)", "signs": "agree"}, "rates": {"about": "By transition-state theory, at kT/h over the highest in free energy of the top and the two sides, with no tunnelling, diffusion or count of equivalent paths. Where two fragments meet, a constant is per site, and is to be multiplied by both coverages. The adsorbate's atoms vibrate harmonically on a rigid slab, with imaginary modes and those under 50 cm⁻¹ raised to that, which understates the entropy of what is loosely bound.", "°C": [200, 300, 400], "forward": {"rev-vdW-DF2_zero_point_change_to_the_top_eV": -0.17, "rev-vdW-DF2_prefactor_over_the_top_at_300_°C_per_s": "3.8e+12", "log10_rate_constant_per_s": {"rev-vdW-DF2": [7.9, 8.8, 9.4], "r²SCAN+rVV10": [7.4, 8.4, 9.1], "optB88-vdW": [7.1, 8.1, 8.8], "RPBE": [5.5, 6.8, 7.7], "range": [2.4, 2.0, 1.7], "range_without_RPBE": [0.8, 0.7, 0.6]}}, "backward": {"rev-vdW-DF2_zero_point_change_to_the_top_eV": 0.01, "rev-vdW-DF2_prefactor_over_the_top_at_300_°C_per_s": "1.3e+13", "log10_rate_constant_per_s": {"rev-vdW-DF2": [-2.1, 0.6, 2.5], "r²SCAN+rVV10": [-3.1, -0.2, 1.8], "optB88-vdW": [-1.6, 1.1, 2.9], "RPBE": [-1.2, 1.4, 3.2], "range": [1.9, 1.6, 1.4], "range_without_RPBE": [1.5, 1.3, 1.1]}}}, "in_rev-vdW-DF2": {"apart": {"Mo(C2H5)Br3*": "Mo to 3 Mo; Br to 3 Mo (×2); Br to 2 Mo; C to 1 Mo", "Mo(C2H4)Br3*": "Mo to 4 Mo; Br to 2 Mo; Br to 3 Mo (×2); C to 1 Mo; C to 3 Mo; H to 1 Mo", "H*": "H to 3 Mo"}, "along_the_path": {"before": {"eV_against_the_top_on_the_structures_mesh": -0.41, "parting_C8–H10_Å": 1.11, "bonded": "Mo to 3 Mo; Br to 3 Mo (×3); C to 1 Mo"}, "top": {"eV_against_the_top_on_the_structures_mesh": 0.0, "parting_C8–H10_Å": 1.51, "bonded": "Mo to 3 Mo; Br to 3 Mo (×3); C to 1 Mo (×2); H to 1 Mo"}, "after": {"eV_against_the_top_on_the_structures_mesh": -1.42, "parting_C8–H10_Å": 2.8, "bonded": "Mo to 3 Mo; Br to 3 Mo (×3); C to 1 Mo; C to 3 Mo; H to 1 Mo (×2); H to 3 Mo"}}, "at_the_top": {"bonds_to_the_slab_Å": {"Mo1–Mo(s)": [2.42, 2.57, 2.69], "Br2–Mo(s)": [2.7, 2.73, 2.92], "Br3–Mo(s)": [2.75, 2.81, 3.05], "Br4–Mo(s)": [2.73, 2.79, 3.02], "C5–Mo(s)": [2.5], "C8–Mo(s)": [2.43], "H10–Mo(s)": [1.86]}, "own_bonds_Å": {"Mo1–Br2": 3.07, "Mo1–Br3": 2.65, "Mo1–Br4": 2.76, "Mo1–C5": 2.33, "Mo1–H6": 2.16, "C5–C8": 1.49}, "bader_charge_e": -1.72, "bader_charges_e": {"Mo1": 0.52, "Br2": -0.53, "Br3": -0.53, "Br4": -0.52, "C5": -0.32, "C8": -0.19}, "work_function_eV": {"clean": 4.84, "with_it": 4.09}, "d_band_centre_of_the_bonded_atoms_when_clean_eV": -0.21, "largest_move_of_a_slab_atom_Å": 0.16, "wavenumbers_cm-1": "1003i 46 57 69 75 91 103 113 119 125 132 150 160 184 203 218 306 378 519 580 743 935 1009 1042 1096 1171 1329 1376 1559 2583 2941 2954 3009", "structure_Å": "Mo1 0.00 0.00 1.96; Br2 0.71 -2.97 2.23; Br3 -2.62 -0.10 2.37; Br4 2.74 0.01 2.30; C5 0.12 2.27 2.47; H6 -0.03 1.62 3.39; H7 1.16 2.62 2.50; C8 -0.83 3.42 2.50; H9 -1.70 3.27 3.15; H10 -1.88 3.37 1.41; H11 -0.37 4.39 2.74; Mo(s) -1.53 -1.13 0.07; Mo(s) 1.18 -1.16 -0.01; Mo(s) 0.29 1.51 0.09; Mo(s) -0.69 -3.67 0.04; Mo(s) 2.15 -3.75 0.04; Mo(s) -4.31 -1.08 0.03; Mo(s) -2.52 1.44 0.04; Mo(s) 3.96 -1.13 0.06; Mo(s) 3.01 1.49 0.03; Mo(s) -0.68 4.03 0.16"}}, "run_times": ["a search for a fragment's poses with the learned potential PET-MAD (75 atoms): 496 s on 16 vCPUs (Intel Xeon).", "a search for a step's saddles with the learned potential PET-MAD (75 atoms): 1,988 s on 16 vCPUs (Intel Xeon).", "rev-vdW-DF2 search for a saddle and its ends in our DFT code, with the learned potential PET-MAD choosing the steps, 2 runs (75 atoms): 437 to 6,166 s each on 16 vCPUs (AMD EPYC).", "rev-vdW-DF2 relaxation of a slab in our DFT code (64 atoms): 29 s on 16 vCPUs (AMD EPYC).", "rev-vdW-DF2 single point on a slab in our DFT code, with a search for lower electronic states, 3 runs (64 to 75 atoms): 20 to 299 s each on 16 vCPUs (AMD EPYC).", "r²SCAN+rVV10 single point on a slab in our DFT code, with a search for lower electronic states, 2 runs (64 to 75 atoms): 166 to 172 s each on 16 vCPUs (AMD EPYC).", "optB88-vdW single point on a slab in our DFT code, with a search for lower electronic states, 2 runs (64 to 75 atoms): 41 to 69 s each on 16 vCPUs (AMD EPYC).", "RPBE single point on a slab in our DFT code, with a search for lower electronic states, 2 runs (64 to 75 atoms): 45 to 73 s each on 16 vCPUs (AMD EPYC, Intel Xeon).", "searches for saddles and their ends with a learned potential, and not DFT (75 atoms): 23 s on one shared H100.", "rev-vdW-DF2 force constants of an adsorbate by finite differences in our DFT code, 2 runs (75 atoms): 652 to 701 s each on 16 vCPUs (Intel Xeon)."]}